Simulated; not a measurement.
{"material": "amorphous Zn₆₄In₁₈Sn₁₈ oxide", "nominal_atomic_percent": {"In": 7.93, "O": 55.95, "Sn": 7.93, "Zn": 28.19}, "how_its_cells_were_made": "The learned potential PET-MAD-S 1.6 cooled 6 melts of about 101 atoms (starting temperature 2500 to 3600 K) at 55 to 80 K/ps, with its pressure corrected to DFT's, to 45% of their starting temperature, and then to 300 K in a few ps. VASP, in r²SCAN+rVV10 without spin, then relaxed each glass's atoms and volume at 0 K. Springs kept the hot anions from pairing. So fast a quench leaves more disorder than a real glass has, and the composition may really crystallise or unmix.", "cell": "Number 1 of 6. One cell's values scatter about the glass's.", "atoms_in_the_cell": {"In": 8, "O": 56, "Sn": 8, "Zn": 28}, "structure": {"method": "A learned potential's quench, last relaxed in r²SCAN+rVV10 by our DFT code.", "cubic_cell_side_angstrom": 10.74, "positions_angstrom": {"In": [[2.0, 5.26, 4.67], [5.05, 6.29, 3.59], [0.97, 2.41, 5.65], [0.78, 10.27, 7.19], [3.76, 0.75, 6.96], [7.65, 5.55, 5.43], [6.22, 0.79, 4.14], [2.06, 6.64, 7.9]], "O": [[0.42, 6.48, 3.28], [0.31, 0.75, 4.59], [9.51, 3.18, 9.92], [1.82, 2.69, 10.29], [1.04, 5.04, 1.11], [10.35, 8.76, 6.48], [4.48, 9.97, 8.32], [5.87, 5.3, 1.76], [1.77, 8.57, 8.67], [5.22, 1.33, 0.44], [3.05, 7.04, 0.16], [7.73, 4.11, 7.19], [6.65, 3.61, 10.1], [9.8, 5.7, 8.97], [0.46, 3.98, 4.3], [8.46, 4.78, 3.54], [7.91, 1.95, 4.84], [9.78, 9.01, 3.73], [5.64, 5.06, 5.13], [4.42, 8.04, 2.6], [7.1, 7.14, 6.98], [4.16, 0.14, 3.39], [2.88, 3.45, 5.33], [9.1, 8.38, 9.31], [4.68, 8.0, 5.21], [10.11, 2.84, 2.26], [6.82, 10.32, 2.47], [2.49, 2.07, 2.36], [10.21, 3.04, 6.9], [9.02, 5.47, 0.98], [4.92, 1.73, 5.58], [7.34, 9.97, 5.07], [2.82, 9.8, 5.92], [7.65, 2.31, 1.48], [0.35, 8.05, 0.85], [1.85, 8.69, 2.98], [4.05, 7.25, 8.33], [6.95, 1.5, 7.91], [0.08, 10.7, 9.2], [2.77, 10.28, 0.17], [5.33, 8.38, 10.62], [1.81, 1.32, 7.24], [3.09, 5.67, 2.94], [7.34, 10.38, 9.95], [1.79, 4.74, 8.55], [4.68, 4.51, 7.88], [4.06, 4.17, 0.21], [4.34, 1.99, 8.58], [9.55, 6.25, 6.02], [7.73, 7.95, 1.33], [1.81, 6.85, 5.89], [10.73, 0.45, 1.23], [7.08, 7.14, 3.95], [6.8, 6.27, 9.74], [5.42, 2.64, 3.03], [9.35, 0.4, 7.0]], "Sn": [[10.31, 4.78, 2.62], [1.87, 6.95, 1.8], [3.54, 8.78, 9.82], [5.77, 3.23, 1.15], [3.3, 3.55, 9.16], [8.41, 2.16, 6.76], [3.45, 9.15, 4.05], [8.25, 4.78, 9.91]], "Zn": [[0.27, 8.93, 9.89], [5.83, 8.89, 1.67], [7.97, 8.85, 3.19], [9.08, 7.54, 7.53], [4.08, 8.57, 6.91], [6.61, 8.35, 5.59], [8.3, 2.84, 3.23], [7.59, 6.13, 2.24], [1.3, 0.82, 10.44], [0.65, 1.46, 2.84], [0.42, 4.23, 9.94], [7.09, 0.56, 0.87], [9.5, 1.96, 0.64], [9.36, 7.33, 0.4], [6.13, 3.2, 8.27], [2.43, 3.67, 1.32], [3.71, 0.64, 1.49], [0.16, 9.54, 2.27], [4.98, 6.25, 0.25], [5.72, 0.59, 9.26], [7.21, 8.32, 10.02], [9.38, 10.29, 5.19], [4.73, 3.68, 6.01], [5.75, 6.22, 8.04], [10.68, 7.58, 4.93], [9.89, 4.83, 7.24], [8.86, 10.55, 8.81], [3.7, 2.26, 3.89]]}}, "density": {"method": "The volume that VASP's r²SCAN+rVV10 gave after the learned potential's quench.", "known_error": "It was 4% from the measured density (root mean square) in 45 oxide glasses and dense films.", "g_per_cm3": 6.16}, "thermal_conductivity": {"method": "Calculated by the harmonic theory of Allen and Feldman, in r²SCAN+rVV10 without spin, by our plane-wave PAW DFT code. That relaxed the cell's atoms again at its volume, to 0.003 eV/Å, and found its force constants by perturbation theory, at 500 eV and Γ. They were interpolated to 4×4×4 wavevectors, with the long-ranged forces of the Born charges. A mode's diffusivity sums its couplings to the others by the heat flux, and we gave that sum's delta function a Gaussian's standard deviation of 0.94 meV, which is four spacings of the lower half of the modes. The modes have Bose–Einstein statistics, and the structure is frozen at every temperature. Anharmonicity, the long free paths of sound waves, any electrons' heat and a film's interfaces are left out.", "known_error": "It usually reads low, and it failed its check on films. For about 55 bulk oxide glasses at room temperature, it gave a median 0.8 of the measured value, and 0.65 to 1.1 for eight in ten. About a quarter of those were measured as diffusivities, which we multiplied by our own heat capacities. For 19 oxide and nitride films the median was 0.8 too, but that range was 0.5 to 1.6, and it predicted the changes between one laboratory's films no better than assuming none. In–Zn and In–Ga–Zn oxides read 0.45 to 0.75, and no oxide of Hf or Zr could be checked. Other temperatures are nearly unchecked, and the cold values can be much lower still, as Si₃N₄'s was at 100 K.", "at_300_k_w_per_m_k": 0.779, "along_x_y_and_z_at_300_k_w_per_m_k": [0.776, 0.806, 0.756], "by_temperature_w_per_m_k": {"100 K": 0.454, "150 K": 0.587, "200 K": 0.677, "250 K": 0.738, "300 K": 0.779, "400 K": 0.828, "500 K": 0.855, "600 K": 0.87}}, "dielectric_response": {"method": "Perturbation theory in r²SCAN+rVV10 by our DFT code, on a shifted 2×2×2 mesh, with the ions' part from the harmonic modes at Γ. One soft mode can dominate that part in a cell.", "known_error": "These weren't themselves checked against measurements. In 356 oxide cells both constants were a median 2% above those of a method in VASP, whose static constant erred by about 25% against measured oxides. That one was 1.6 to 1.8 times too high for five of nine films with much La or Zr, and only 0.4 to 0.6 of the four highest measured constants, those of Nb₂O₅, SrTa₂O₆, LaLuO₃ and a bismuth borate.", "electronic_dielectric_constant": 4.42, "static_dielectric_constant": 15.4, "mean_born_charges_e": {"In": 3.19, "O": -2.09, "Sn": 3.93, "Zn": 2.15}}, "run_times": ["r²SCAN+rVV10 relaxation, perturbation theory with a field and Allen–Feldman sums in our DFT code (100 atoms): 702 s on 16 vCPUs (Intel Xeon)."]}